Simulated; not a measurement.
{"formula": "Ag3AuF6", "space_group": "P2_1/c", "property": "Mössbauer parameters", "of": {"nucleus": "197Au"}, "method": {"name": "r²SCAN", "program": "dft", "known_error": "Those of linear gold(I) were 11 to 38% too small, and those of square-planar gold(III) up to 1.9 mm/s off, most of all where the measured one is near zero."}, "notes": ["Spin–orbit coupling is left out, which can move the gradients at and beside Au. In our tests it moved some heavy elements' by next to nothing, and Bi's in Bi₂Se₃ by over half.", "The remaining notes are on the crystal's structure and ground state.", "r²SCAN puts Cu's and Ag's filled d levels too high, so such a compound's gap is typically 1 to 2 eV too narrow, and can close."], "structure": {"cell": {"a": 6.427, "b": 6.038, "c": 8.489, "beta": 114.68}, "sites": [["Ag", "2a", 0, 0, 0], ["Ag", "4e", 0.1921, 0.0727, 0.7272], ["Au", "2d", 0.5, 0, 0.5], ["F", "4e", 0.0834, 0.1893, 0.4147], ["F", "4e", 0.3019, 0.7381, 0.4359], ["F", "4e", 0.4097, 0.0756, 0.2557]], "relaxed_in": "r²SCAN", "starting_structure": "a calculated one from the Alexandria database"}, "values": {"sites": {"Au": {"isomer_shift_mm_per_s": null, "quadrupole_splitting_mm_per_s": -2.69, "Vzz_1e21_V_per_m2": -25.3, "asymmetry": 0.08, "Vzz_axis": "at 87° to its shortest bond (to F)"}}}, "ground_state": {"method": "r²SCAN", "program": "dft", "energy_above_hull_meV_per_atom": 49, "magnetic_order": "none"}, "notes_on_the_results": {"notes": ["The parameters are for atoms at rest. Velocities are for the γ ray of 77.3 keV. The splitting has the sign of eQVzz, for the ground level's tabulated quadrupole moment Q of +547 mb (Stone, IAEA, INDC(NDS)-0833, 2021).", "At Au the isomer shift comes out as −1.33 mm/s.", "By Löwdin's projections in the DFT code, Au's d orbitals hold 8.88 electrons, and dxy + dx²−y² − (dxz + dyz)/2 − dz² is −0.84, with z along the axis of Vzz. These counts move charge from anions to cations, so they compare only between sites with like neighbours, and to about 0.03 electron. A positive imbalance makes Vzz more positive, but uneven p orbitals, which aren't counted, often outweigh it.", "The isomer shift is against a source in Pt, from the density at the nucleus by a straight line that is fitted to the measured shifts of 12 sites. It misses those by nearly a fifth of their range, so the shift isn't given as a value."]}, "run_times": {"this_property": ["r²SCAN single point with electric field gradients (20 atoms, 120 k-points): 42 s on 4 vCPUs (Intel Xeon).", "r²SCAN single point (20 atoms, 120 k-points): 17 s on 16 vCPUs (AMD EPYC).", "Together these used 7.3 vCPU-minutes."]}}